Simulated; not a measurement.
{"formula": "SrY2Ag3", "space_group": "P4/mmm", "property": "optical response and colour of a metal", "method": {"name": "r²SCAN", "program": "dft", "known_error": "In our tests on 21 metals, its reflectance near 633 nm missed the measured one by 4 percentage points in the median, but by 19 to 28 in copper, TiN and AuAl₂, and in an earlier test by 38 in VN."}, "notes": ["The spectrum is that of independent particles, without local fields or spin–orbit coupling. The free electrons' damping isn't calculated, but taken as 0.1 eV. The transitions between bands are smeared by 0.1 eV, and their lifetimes, which would smooth peaks and dips, are left out.", "A reflectance is a flat surface's at normal incidence, and the colour is that of its mirror reflection in daylight. They and ε are means over polarisations. The film is free-standing and has that mean ε, and the sunlight is AM1.5G. The sphere is far smaller than the wavelength, and a value for a range is a mean over photon energy.", "r²SCAN puts the filled d bands of Ag too high, so any transitions from them begin too low, in a true metal by some tenths of an eV.", "The lowest plasmon is taken as the first energy at which ε₁ rises through zero with an ε₂ under 2, or under 5 if that zero is sharp. The strongest peak of energy loss can lie far higher. Over 8 eV ε₁ often grazes zero, so the plasmon can be many eV wide, and another zero could have counted. Its energy hasn't been tested against measurement."], "structure": {"cell": {"a": 3.701, "c": 11.182}, "sites": [["Sr", "1a", 0, 0, 0], ["Y", "2g", 0, 0, 0.34], ["Ag", "1d", 0.5, 0.5, 0.5], ["Ag", "2h", 0.5, 0.5, 0.1976]], "relaxed_in": "r²SCAN", "starting_structure": "a calculated one from the Alexandria database"}, "values": {"unscreened_plasma_energy_of_free_electrons_eV": 4.61, "least_unscreened_plasma_energy_over_polarisations_eV": 3.58, "polarisation_of_plasmon_and_onset": "across c", "lowest_plasmon_eV": 11.07, "interband_onset_eV": null, "reflectance_percent": {"450 nm": 36, "550 nm": 35, "633 nm": 50, "650 nm": 55}, "permittivity_at_633_nm": {"ε1": -3.2, "ε2": 5.0}, "interband_ε2": {"0.5 eV": 61, "0.75 eV": 38, "1 eV": 19, "1.25 eV": 9.6, "1.5 eV": 7.4, "2 eV": 4.8, "3 eV": 6.9, "5 eV": 5.1}, "plasmonic_quality_−ε1/ε2_at_633_nm": 0.64, "colour_CIELAB": {"L*": 68, "a*": 8, "b*": 2, "C*": 8}, "sunlight_absorbed_by_an_opaque_piece_percent": 39, "daylight_through_a_10_nm_film_percent": 54, "width_of_hyperbolic_range_eV": 0.0, "absorption_of_a_small_sphere_in_water_um2_per_um3": {"400 to 700 nm": 33, "700 to 1350 nm": 8.0}, "mean_interband_ε2_from_800_to_2500_nm": 24}, "ground_state": {"method": "r²SCAN", "program": "dft", "energy_above_hull_meV_per_atom": 29, "magnetic_order": "none"}, "notes_on_the_results": {"notes": ["The free electrons' plasma energy is 4.61 eV (5.0 across c and 3.6 along c). The plasmon is given for light polarised across c, where the crystal conducts best. That polarisation's ε₁ first rises through zero at 2.34 eV, but with an ε₂ of 6.5 that is too damped to count as a plasmon. The lowest zero that is sharp, or has little loss, is the plasmon at 11.07 eV. By axis, the lowest plasmons are: none under 8 eV (a zero at 2.34 eV is too damped) across c and 6.44 eV (a zero at 2.16 eV is too damped) along c.", "Up to 8 eV, the mean ε₂ of the transitions between bands has local peaks of 7.0 at 2.8 eV and 5.9 at 5.8 eV. For light polarised across c, the ε₂ of the transitions between bands is already over 1 at 0.3 eV, the lowest energy that is looked at, so no onset is given. A clear window, in which it stays under 1 just above the plasmon, is looked for only where the plasmon lies under 5 eV.", "Between 0.5 and 5 eV, a small sphere of it in water absorbs with its most prominent peak at 1.96 eV, where its cross-section for each volume is 42 μm² per μm³ and ε is −3.1 + 4.7i for the polarisation that absorbs most. By 5 eV that cross-section has risen further, to 71. The sphere's plasmon needs ε₁ near −3.5 and a small ε₂.", "From 3.43 eV to 4.23 eV, ε₁ is negative for one polarisation and positive for another, and that is the widest of several such stretches. But to count as hyperbolic it has to be larger in size than ε₂ in both, and no such range is 0.05 eV wide. Within that stretch it comes nearest at 3.88 eV, where ε is −1.1 + 5.7i across c and 1.3 + 5.9i along c."]}, "run_times": {"this_property": ["r²SCAN single point with independent-particle optics (6 atoms, 392 k-points, 106 bands, k·p interpolation between the k-points): 64 s on 4 vCPUs (AMD EPYC)."]}}